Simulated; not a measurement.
{"formula": "CoFe2(PO4)3", "space_group": "R-3c", "property": "Bader charges", "method": {"name": "r²SCAN+U (U = 2.3 eV on Co and 2.5 eV on Fe), with Bader's analysis of the density", "program": "our DFT code", "known_error": "In our tests on over 100 crystals, our DFT code's and VASP's mean charges of an element differed by 0.01 e in the median, and by about 0.3 e at most, in perchlorates, where our DFT code's match a calculation with all the electrons."}, "notes": ["A Bader charge is not an oxidation state: in a salt it's usually smaller, and in an alloy it also counts how the atoms share the space.", "Our own script averages the atoms' charges, and gives any maximum of the density on a bond between two like atoms of a non-metal or metalloid to those atoms.", "The remaining notes are on the crystal's structure and ground state.", "In our tests on oxides, the gap in r²SCAN with a U missed measured ones by 0.5 eV on average, and was about as often too wide as too narrow.", "r²SCAN+U can choose the wrong magnetic order, or give one to a crystal that really has none."], "caution": "The crystal's structure or ground state is in some doubt; see the notes after the results.", "values": {"mean_charges_e": {"Co": 1.81, "Fe": 2.05, "P": 3.9, "O": -1.47}, "mean_basin_volumes_Å3": {"Co": 8.8, "Fe": 7.5, "P": 2.8, "O": 14.8}}, "structure": {"cell": {"a": 8.566, "c": 20.042}, "sites": [["Co", "6b", 0, 0, 0], ["Fe", "12c", 0, 0, 0.1457], ["P", "18e", 0.2983, 0, 0.25], ["O", "36f", 0.0099, 0.177, 0.9285], ["O", "36f", 0.0128, 0.2053, 0.3121]], "relaxed_in": "r²SCAN+U (U = 2.3 eV on Co and 2.5 eV on Fe)", "starting_structure": "a calculated one from the Alexandria database"}, "ground_state": {"method": "r²SCAN+U", "program": "our DFT code", "energy_above_hull_meV_per_atom": 60, "magnetic_order": "antiferromagnetic", "kind_of_order_is_decided_in_this_method": false}, "notes_on_the_results": {"notes": ["The remaining notes are on the crystal's structure and ground state.", "The magnetic order is undecided, since the runs disagree on how the lowest states rank.", "Against the structure on which the magnetic orders were first compared, the lowest one's relaxation strains the crystal by up to 2.2% and shifts atoms by up to 0.09 Å."]}, "run_times": {"this_property": ["Our DFT code, r²SCAN+U single point with Bader charges (36 atoms, 105 k-points, spin-polarised): 2.2 min on 16 vCPUs (AMD EPYC)."]}}